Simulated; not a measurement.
{"formula": "NbMoGe", "space_group": "Pnma", "property": "Bader charges", "method": {"name": "r²SCAN, with Bader's analysis of the density", "program": "our DFT code", "known_error": "In our tests on over 100 crystals, our DFT code's and VASP's mean charges of an element differed by 0.01 e in the median, and by about 0.3 e at most, in perchlorates, where our DFT code's match a calculation with all the electrons."}, "notes": ["A Bader charge is not an oxidation state: in a salt it's usually smaller, and in an alloy it also counts how the atoms share the space.", "Our own script averages the atoms' charges, and gives any maximum of the density on a bond between two like atoms of a non-metal or metalloid to those atoms.", "Electrons between the atoms, as in an electride, count as an atom's unless the density has a maximum there."], "structure": {"cell": {"a": 6.885, "b": 3.424, "c": 8.224}, "sites": [["Nb", "4c", 0.0437, 0.25, 0.1608], ["Mo", "4c", 0.1339, 0.25, 0.5631], ["Ge", "4c", 0.2525, 0.25, 0.8579]], "relaxed_in": "r²SCAN", "starting_structure": "a calculated one from the Alexandria database"}, "values": {"mean_charges_e": {"Nb": 0.94, "Mo": 0.09, "Ge": -1.03}, "mean_basin_volumes_Å3": {"Nb": 15.2, "Mo": 16.3, "Ge": 16.9}}, "ground_state": {"method": "r²SCAN", "program": "our DFT code", "energy_above_hull_meV_per_atom": 59, "magnetic_order": "none"}, "run_times": {"this_property": ["Our DFT code, r²SCAN single point with Bader charges (12 atoms, 480 k-points): 10 s on 16 vCPUs (AMD EPYC)."]}}